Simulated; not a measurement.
{"formula": "Cs2MgCdAs2", "space_group": "P-4m2", "property": "relaxed structure and formation energy", "method": {"name": "r²SCAN+rVV10", "program": "dft"}, "notes": ["A learned potential took the relaxation's first steps, and DFT finished it. No distortion of lower symmetry was looked for, except any that an order of spins or orbitals brings, so the crystal may be unstable against one.", "The hull is built from a list of measured and predicted phases of these elements, in the same method. Most of those were relaxed by a learned potential and then loosely by DFT, which in a few left the potential's cell as it was.", "The formation energy is relative to bcc Cs, hcp Mg, hcp Cd and grey As.", "Our list of phases has no other structure of this formula, so none was compared."], "caution": "Some of these results are doubtful; see the notes after them.", "structure": {"cell": {"a": 4.613, "c": 8.592}, "sites": [["Cs", "2g", 0, 0.5, 0.3577], ["Mg", "1a", 0, 0, 0], ["Cd", "1b", 0.5, 0.5, 0], ["As", "2g", 0, 0.5, 0.823]], "relaxed_in": "r²SCAN+rVV10", "before_relaxation": {"source": "a calculated one from the Open Quantum Materials Database", "space_group": "P-4m2", "cell": {"a": 4.677, "c": 8.779}, "sites": [["Cs", "2g", 0, 0.5, 0.3488], ["Mg", "1a", 0, 0, 0], ["Cd", "1b", 0.5, 0.5, 0], ["As", "2g", 0, 0.5, 0.8244]]}}, "values": {"formation_energy_eV_per_atom": -0.717, "energy_above_hull_meV_per_atom": 0, "cohesive_energy_eV_per_atom": 2.52, "band_gap_eV": 0.97, "gap_is_direct": false, "least_direct_gap_eV": 1.04, "density_g_per_cm3": 5.02, "volume_Å3_per_atom": 30.47, "magnetic_order": "none", "dimensions_of_bonding": 3, "is_polar": false, "nearest_neighbours_Å": {"Cd–As": 2.76, "Mg–As": 2.76, "Cs–As": 3.61}, "neighbours": {"Cs": "5 As (4 at 3.61 and 1 at 4.00 Å), 2 Mg at 3.84 Å and 2 Cd at 3.84 Å [1 more As at 4.59 Å]", "Mg": "4 As at 2.76 Å and 4 Cd at 3.26 Å [MgAs₄ tetrahedron]", "Cd": "4 As at 2.76 Å and 4 Mg at 3.26 Å [CdAs₄ tetrahedron]", "As": "2 Mg at 2.76 Å, 2 Cd at 2.76 Å and 5 Cs (4 at 3.61 and 1 at 4.00 Å)"}, "lowest_mixture_of_other_formulas": [{"formula": "CsCdAs", "space_group": "P4/nmm", "share_of_atoms": 0.5, "formation_energy_eV_per_atom": -0.568, "structure_is_by_analogy": true}, {"formula": "CsMgAs", "space_group": "P4/nmm", "share_of_atoms": 0.5, "formation_energy_eV_per_atom": -0.858, "structure_is_by_analogy": true}], "energy_above_that_mixture_meV_per_atom": -4}, "notes_on_the_results": {"notes": ["Through its 4 As, Mg shares edges with 4 Cd, and corners with 4 Mg (Mg–As–Mg 113°). Through its 4 As, Cd shares edges with 4 Mg, and corners with 4 Cd (Cd–As–Cd 113°). That count leaves out Cs.", "The relaxed crystal is itself among the listed phases, one from OQMD.", "No moments survive from a start with parallel spins.", "The band gap is indirect, from Z to Γ. The least direct gap lies at Γ.", "At its size, the gap in r²SCAN+rVV10 is typically 20 to 40% too narrow, by our tests, and can be under half the real one."], "on_the_method": {"known_error": "On compounds with a large volume per atom in our tests, it missed measured formation enthalpies by 0.06 eV per atom and volumes by 1.7% on average. Its competing phases and elements may have used any of our builds. Put on one zero, their energies agreed within 0.13 meV per atom in nine of ten, but about one magnetic run in fifty ended in another state."}}, "run_times": {"relaxation_and_ground_state": ["The learned potential PET-MAD, first guess at the structure, which DFT may not use (6 atoms): 14 s on 4 vCPUs (AMD EPYC).", "r²SCAN+rVV10 single point, 3 runs (6 atoms): from 13 s (75 k-points, spin-polarised) to 28 s (256 k-points) on 4 vCPUs (Intel Xeon), summing to 58 s.", "r²SCAN+rVV10 relaxation (6 atoms, 100 k-points, 6 steps): 18 s on 4 vCPUs (Intel Xeon).", "r²SCAN+rVV10 single point with band energies, 4 runs (6 atoms, 128 k-points): from 12 s (bands at 4 k-points) to 23 s (bands at 73 k-points) on 4 vCPUs (Intel Xeon), summing to 73 s.", "Together these used 11 vCPU-minutes."]}}